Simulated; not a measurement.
{"formula": "Ti4Nb4Zn", "space_group": "I4/mmm", "property": "magnetic ground state among collinear orders", "method": {"name": "r²SCAN", "program": "dft", "known_error": "On metals with no moment on V to Ni or in an f shell in our tests, it told rightly whether a magnet has a net moment or is an antiferromagnet in 4 of 7, gave moments to 7 of 18 that have no magnetic order, and made weak magnets' moments several times too large. Its competing phases and elements may have used any of our builds. Put on one zero, their energies agreed within 0.13 meV per atom in nine of ten, but about one magnetic run in fifty ended in another state."}, "values": {"magnetic_order": "none", "kind_of_order_is_decided_in_this_method": true, "net_moment_μB_per_formula_unit": 0.0}, "structure": {"cell": {"a": 9.448, "c": 3.419}, "sites": [["Ti", "8h", 0.3362, 0.3362, 0], ["Nb", "8i", 0.33, 0, 0], ["Zn", "2a", 0, 0, 0]], "relaxed_in": "r²SCAN", "starting_structure": "a calculated one from the Alexandria database"}, "ground_state": {"method": "r²SCAN", "program": "dft", "energy_above_hull_meV_per_atom": 27}, "notes_on_the_results": {"notes": ["No lower state came from starting with parallel or opposed spins."]}}